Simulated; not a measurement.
{"formula": "In3GaO6", "space_group": "R-3", "property": "point defect", "of": {"defect": "interstitial Ga"}, "method": {"name": "r²SCAN supercell at one k-point, searched from several starting structures in PBEsol, relaxed in VASP, given its energies by single points in our DFT code, corrected for its size, and set against HSE06's band edges", "program": "VASP 6.6.1 for the supercells' structures, with our DFT code for their energies, our DFT code for the band edges and the permittivity, and pydefect 0.10.1 for the correction", "known_error": "This sort of defect wasn't checked systematically, but donors' levels deeper than 0.1 eV were 0.4 eV from measured ones on average, and anion vacancies' 0.6 eV; formation energies were 0.5 eV off for Schottky and Frenkel pairs, nearly all in halides, and a like calculation of neutral oxygen vacancies was 0.8 eV off. All those tests but the oxygen vacancies' had VASP's energies for the supercells, and not our DFT code's. The cells weren't relaxed again in our DFT code, which would usually change the energies only slightly."}, "notes": ["Charges from +3 to +1 were calculated, in a supercell of 80 atoms whose images lie 10.6 Å apart. There, at one mean-value k-point, away from Γ, VASP relaxed eight defect structures with PBEsol, and then, with r²SCAN, the best at each charge that the defect held. A relaxation stops, often at its first step in the second functional, once it is predicted to gain under 4 meV more in the first or 8 meV in the second, and that gain is counted. One that runs out of steps may have up to 50 meV left. The size correction (after Kumagai and Oba) uses a static permittivity of 10.4 to 11.8 by axis.", "The remaining notes are on the crystal's structure and ground state.", "The gap of an oxide of Zn, Cd, In or tetravalent Sn in r²SCAN is often half the real one."], "caution": "Some of these results are doubtful; see the notes after them.", "values": {"host_band_gap_eV": 3.0, "stable_charges": [3, 2, 1, 0], "further_charges_may_be_stable": true, "transition_levels": [{"charges": "+3/+2", "above_valence_band_eV": 2.79, "below_conduction_band_eV": 0.21, "kind": "shallow donor"}, {"charges": "+2/+1", "above_valence_band_eV": 2.9, "below_conduction_band_eV": 0.09, "kind": "shallow donor"}, {"charges": "+1/0", "above_valence_band_eV": 2.97, "below_conduction_band_eV": 0.02, "kind": "shallow donor"}], "formation_energy_with_fermi_level_at_valence_band_top_eV": {"+3": -5.47, "+2": -2.68, "+1": 0.22, "0": 3.19}, "formation_energy_with_fermi_level_in_mid_gap_eV": -0.97, "growth_for_these_energies": {"favours_the_defect": "most", "chemical_potentials_from_elements_at_0_K_eV": {"Ga": -0.63}, "in_equilibrium_with": ["the phases into which the crystal would decompose, in its place", "solid InGaO₃ from the Materials Project", "solid InO from Alexandria"]}, "opposite_growth": {"chemical_potentials_from_elements_at_0_K_eV": {"Ga": -3.58}, "in_equilibrium_with": ["the phases into which the crystal would decompose, in its place", "O₂ gas at 1000 K and 1 bar", "solid In₂O₃ from the Materials Project"], "adds_to_formation_energy_eV": 2.95}}, "structure": {"cell": {"a": 8.94, "c": 10.578}, "sites": [["In", "18f", 0.0426, 0.2667, 0.2067], ["Ga", "3a", 0, 0, 0], ["Ga", "3b", 0, 0, 0.5], ["O", "18f", 0.0241, 0.2036, 0.4026], ["O", "18f", 0.0268, 0.185, 0.883]], "relaxed_in": "r²SCAN", "starting_structure": "a calculated one from the Alexandria database"}, "ground_state": {"method": "r²SCAN", "program": "our DFT code", "energy_above_hull_meV_per_atom": 20, "magnetic_order": "none"}, "notes_on_the_results": {"notes": ["Aligned by the mean electrostatic potential, HSE06's valence-band top lies 0.74 eV below r²SCAN's, and its conduction-band bottom 0.22 eV above r²SCAN's, whose gap is 2.03 eV with the supercell's settings. Unless it is said below, a deep level stays put while those edges move, so its depth changes by that edge's shift.", "The formation energies and levels are from single points in our DFT code with r²SCAN, at the same k-point, on the structures that VASP relaxed: the perfect cell's and the defect's at charges of +3, +2 and +1. The elements' energies are our DFT code's too, as the chemical potentials are. The structures, the spins, the orbitals that decide which states count and the band masses are VASP's. So are r²SCAN's own gap and band edges above.", "The level (+3/+2) is shallow: no deeper state of its electron was found by a search that began in PBEsol, and a hydrogen-like model with a calculated band mass of 0.22 free-electron masses binds it by roughly 0.21 eV. The level (+2/+1) is shallow: no deeper state of its electron was found by a search that began in PBEsol, and a hydrogen-like model with a calculated band mass of 0.22 free-electron masses binds it by roughly 0.092 eV. The level (+1/0) is shallow: no supercell had that charge, and a hydrogen-like model with a calculated band mass of 0.22 free-electron masses binds it by roughly 0.023 eV.", "At a charge of +3, it has 6 O at 1.96 to 2.08 Å.", "These energies put the crystal 20 meV per atom above its competing phases of other formulas, which is within the functional's error, so it is taken as level with them, which narrows the chemical potentials' range or fixes them. From its element at 0 K, whatever else that would form, it costs 0.63 eV less.", "No run was made at a charge of 0, so a deeper state there isn't ruled out. No run was made at a negative charge, since the search stops where PBEsol shows no level of the defect's own for more electrons, so such a state isn't ruled out.", "O₂ is taken as no richer than at 1000 K and 1 bar, and all else is at 0 K. With the Fermi level less than 1.82 eV above the valence-band top its energy is below zero, so it would form until it had pushed the Fermi level back.", "The size correction reaches 1.9 eV, so the energy at a charge of +3 is less sure. Only its likeliest places were calculated, so a lower one may have been missed. Only the nearest neighbours are listed, so longer bonds may be left out. HSE06 often makes so wide a gap too narrow, by a few tenths of an eV or, in the widest, by over 2 eV, so levels may lie further from one edge or both than is given, and one just inside the true gap may be missed. The edges' error also passes into the formation energies of charged states, and of those with a shallow or localised carrier."]}, "run_times": {"this_property": ["Our DFT code, r²SCAN single point, 5 runs: from 14 s (20 atoms, 54 k-points) to 40 s (81 atoms, 1 k-point, spin-polarised, charged cell) on 4 vCPUs (Intel Xeon), summing to 2.0 min.", "Our DFT code, HSE06 single point with band energies (20 atoms, 54 k-points, bands at 2 k-points): 84 s on 16 vCPUs (AMD EPYC).", "Our DFT code, r²SCAN single point with band energies (20 atoms, 81 k-points, bands at 4 k-points): 14 s on 4 vCPUs (AMD EPYC).", "Our DFT code, r²SCAN DFPT Γ-point phonons, permittivity and Born charges with their ground state (20 atoms, 54 k-points, further k-points of its own for the field's response): 79 s on 16 vCPUs (AMD EPYC).", "pydefect, finite-size charge corrections, 11 runs: 2 to 3 s each on 4 vCPUs (AMD EPYC), summing to 25 s.", "Its runs, timed or not, include those on the perfect crystal, and any on an element, but not those behind its hull of competing phases."]}}